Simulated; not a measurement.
{"formula": "Pb2BiF11", "space_group": "Ibam", "property": "electric field gradients and quadrupole couplings", "method": {"name": "r²SCAN", "program": "dft", "known_error": "In our tests on 74 crystals, 83 quadrupole couplings of various elements lay typically 10% from the measured ones, and within 25% four times in five, though small ones can be far off."}, "notes": ["The gradients are for atoms at rest. Vzz is the tensor's principal value of largest size. A coupling is the size of eQVzz/h, for the isotope's tabulated quadrupole moment Q (Stone, IAEA, INDC(NDS)-0833, 2021, and for Bi arXiv:2503.19488). A site's number counts its element's sites in the structure's order. The gradients are calculated with harder PAW data than usual, which can change the gradients at elements other than Bi by about a tenth.", "Spin–orbit coupling is left out, which can move the gradients at and beside Pb and Bi. In our tests it moved some heavy elements' by next to nothing, and Bi's in Bi₂Se₃ by over half.", "The remaining notes are on the crystal's structure and ground state.", "The gap of a halide in r²SCAN is typically 25 to 35% too narrow, by our tests."], "values": {"sites": {"Pb": {"Vzz_1e21_V_per_m2": -11.1, "asymmetry": 0.68}, "Bi": {"Vzz_1e21_V_per_m2": 7.38, "asymmetry": 0.41, "Vzz_axis": "along c", "isotope": "209Bi", "quadrupole_coupling_size_MHz": 75.3, "highest_NQR_line_MHz": 12.4}, "F1": {"Vzz_1e21_V_per_m2": 20.4, "asymmetry": 0.2}, "F2": {"Vzz_1e21_V_per_m2": 19.0, "asymmetry": 0.0}, "F3": {"Vzz_1e21_V_per_m2": 17.0, "asymmetry": 0.15}, "F4": {"Vzz_1e21_V_per_m2": 16.9, "asymmetry": 0.12}}}, "structure": {"cell": {"a": 7.964, "b": 10.175, "c": 10.853}, "sites": [["Pb", "8j", 0.139, 0.319, 0], ["Bi", "4a", 0, 0, 0.25], ["F", "4d", 0.5, 0, 0], ["F", "8j", 0.1271, 0.7161, 0], ["F", "16k", 0.1015, 0.1828, 0.1428], ["F", "16k", 0.2304, 0.0712, 0.3669]], "relaxed_in": "r²SCAN", "starting_structure": "a calculated one from the Alexandria database"}, "ground_state": {"method": "r²SCAN", "program": "dft", "energy_above_hull_meV_per_atom": 17, "magnetic_order": "none"}, "notes_on_the_results": {"notes": ["By Löwdin's projections, Bi's p orbital along the axis of Vzz holds 0.37 electrons, and the two across it 0.39 each on average. These counts move charge from anions to cations, so they compare only between sites with like neighbours, and to about 0.03 electron. In our tests an imbalance of under 0.2 electron followed the gradient poorly."]}, "run_times": {"this_property": ["r²SCAN single point with electric field gradients (28 atoms, 96 k-points, 800 eV cutoff): 16 s on 16 vCPUs (AMD EPYC).", "r²SCAN single point (28 atoms, 96 k-points): 18 s on 16 vCPUs (Intel Xeon).", "Together these used 9.1 vCPU-minutes."]}}